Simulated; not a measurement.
{"formula": "K3NaBe2H8", "space_group": "P-3m1", "property": "electric field gradients and quadrupole couplings", "method": {"name": "r²SCAN", "program": "dft", "known_error": "In our tests on 74 crystals, 83 quadrupole couplings of various elements lay typically 10% from the measured ones, and within 25% four times in five, though small ones can be far off."}, "notes": ["The gradients are for atoms at rest. Vzz is the tensor's principal value of largest size. A coupling is the size of eQVzz/h, for the isotope's tabulated quadrupole moment Q (Stone, IAEA, INDC(NDS)-0833, 2021). A site's number counts its element's sites in the structure's order.", "Our tests had no ²H.", "The remaining notes are on the crystal's structure and ground state.", "The gap in r²SCAN is typically 20 to 30% too narrow, by our tests."], "structure": {"cell": {"a": 5.501, "c": 7.273}, "sites": [["K", "1a", 0, 0, 0], ["K", "2d", "1/3", "2/3", 0.3102], ["Na", "1b", 0, 0, 0.5], ["Be", "2d", "1/3", "2/3", 0.7544], ["H", "2d", "1/3", "2/3", 0.9504], ["H", "6i", 0.1902, 0.8098, 0.6822]], "relaxed_in": "r²SCAN", "starting_structure": "a calculated one, made by putting other elements into a structure from the Materials Project or the Crystallography Open Database and relaxing it with the learned potential PET-OMat"}, "values": {"sites": {"K1": {"Vzz_1e21_V_per_m2": 0.053, "asymmetry": 0.0, "isotope": "39K", "quadrupole_coupling_size_MHz": 0.077, "highest_NQR_line_MHz": 0.038}, "K2": {"Vzz_1e21_V_per_m2": 0.62, "asymmetry": 0.0, "isotope": "39K", "quadrupole_coupling_size_MHz": 0.904, "highest_NQR_line_MHz": 0.452}, "Na": {"Vzz_1e21_V_per_m2": -0.075, "asymmetry": 0.0, "Vzz_axis": "along c", "isotope": "23Na", "quadrupole_coupling_size_MHz": 0.19, "highest_NQR_line_MHz": 0.095}, "Be": {"Vzz_1e21_V_per_m2": -0.23, "asymmetry": 0.0, "isotope": "9Be", "quadrupole_coupling_size_MHz": 0.296, "highest_NQR_line_MHz": 0.148}, "H1": {"Vzz_1e21_V_per_m2": 0.99, "asymmetry": 0.0, "isotope": "2H", "quadrupole_coupling_size_MHz": 0.068, "highest_NQR_line_MHz": 0.051}, "H2": {"Vzz_1e21_V_per_m2": 0.87, "asymmetry": 0.09, "isotope": "2H", "quadrupole_coupling_size_MHz": 0.06, "highest_NQR_line_MHz": 0.046}}}, "ground_state": {"method": "r²SCAN", "program": "dft", "energy_above_hull_meV_per_atom": 11, "magnetic_order": "none"}, "run_times": {"this_property": ["r²SCAN single point with electric field gradients (14 atoms, 240 k-points): 9 s on 4 vCPUs (Intel Xeon)."]}}